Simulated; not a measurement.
{"formula": "Na3Cr2VO6", "space_group": "C2/m", "property": "refractive index and optical absorption", "method": {"name": "r²SCAN+U by independent particles, moved to HSE06's gap, without excitons, local fields, phonons or spin–orbit coupling", "program": "dft", "known_error": "We have no test on magnets, and in our tests on 54 other crystals with direct gaps over 1.2 eV, it missed the refractive index measured below the gap by 3% on average."}, "notes": ["The onsets share the error of HSE06's gap. In our tests on 44 magnetic insulators of 3d metals, HSE06 missed the measured gap, mostly an edge of absorption, by 0.7 eV on average, and was usually too wide.", "Coordinates of k are in the reciprocal axes of the conventional cell.", "The remaining notes are on the crystal's structure and ground state.", "In our tests on oxides, the gap in r²SCAN with a U missed measured ones by 0.5 eV on average, and was about as often too wide as too narrow.", "r²SCAN+U can choose the wrong magnetic order, or give one to a crystal that really has none."], "caution": "Some of these results are doubtful; see the notes after them.", "structure": {"cell": {"a": 5.204, "b": 8.935, "c": 5.589, "beta": 108.33}, "sites": [["Na", "2a", 0, 0, 0], ["Na", "4g", 0, 0.3332, 0], ["Cr", "4h", 0, 0.1651, 0.5], ["V", "2d", 0, 0.5, 0.5], ["O", "4i", 0.2251, 0, 0.7033], ["O", "8j", 0.234, 0.3331, 0.6981]], "relaxed_in": "r²SCAN+U (U = 1 eV on Cr and 1 eV on V)", "starting_structure": "a calculated one from the Alexandria database"}, "values": {"refractive_index_at_long_wavelengths": 1.95, "electronic_permittivity": 3.8, "refractive_index_at_589_nm": 1.99, "refractive_index_at_589_nm_by_polarisation": {"nearly perpendicular to the ab plane": 1.87, "at 5° from a": 2.03, "along b": 2.07}, "birefringence_at_long_wavelengths": 0.175, "birefringence_at_589_nm": 0.197, "abbe_number": 30, "onset_of_direct_absorption_at_1_per_μm_eV": 3.19, "onset_above_band_gap_eV": 0.37, "onset_of_direct_absorption_at_10_per_μm_eV": 4.84, "direct_absorption_at_589_nm_per_μm": 0, "efficiency_of_an_ideal_solar_cell_0.5_μm_thick_by_direct_absorption_percent": 0.9}, "ground_state": {"method": "r²SCAN+U", "program": "dft", "energy_above_hull_meV_per_atom": 4, "magnetic_order": "ferrimagnetic", "kind_of_order_is_decided_in_this_method": false}, "notes_on_the_results": {"notes": ["Every transition is moved up by 1.46 eV, which makes the least direct gap 2.82 eV, as in HSE06. That is also its band gap.", "The transition across r²SCAN+U's least direct gap, at the zone-boundary point k = (0, 1, 0), is forbidden or nearly so: its Kane energy 2|p|²/m is under 0.01 eV. No transition at that point up to 3.0 eV higher has a mean Kane energy of 1 eV.", "Direct absorption that is under 1 per μm, but can still matter in a thick piece, begins at the least direct gap of 2.82 eV.", "Some polarisation reaches 1 per μm at 3.15 eV, but from 3.38 to 4.73 eV none does, and only at 4.85 eV do they all. The first polarisation lies along b and the last perpendicular to the ab plane, 90° apart. In between, the strongest absorption falls back to 0.00 per μm, at 3.58 eV.", "Up to 10 eV, the mean ε₂, smoothed by 0.1 eV, has peaks of 0.11 at 3.3 eV, 1.8 at 5.0 eV, 1.9 at 5.6 eV and 6.3 at 8.0 eV.", "Sunlight (AM1.5G) offers 2.9 mA/cm² above the band gap of 2.82 eV, of which a film 500 nm thick on a mirror, with no reflection at its front, absorbs 0.4. With only the radiative loss of a perfect absorber with that gap, a film's efficiency would be 0.9%. That is as uncertain as the absorption near the edge.", "The shift exceeds the gap that it corrects, so the strength of the absorption near the edge is uncertain. Where that absorption is strong, the index is uncertain too, even at long wavelengths. In a magnet one shift for all transitions is crude, and those within an ion's own shell, which colour many such crystals, are missing.", "A weaker band lies below the main absorption, and the onset at 1 per μm may be either's.", "The remaining notes are on the crystal's structure and ground state.", "The magnetic order is undecided, since the lowest states are too close to rank with confidence."]}, "run_times": {"this_property": ["HSE06 single point with band energies (12 atoms, 63 k-points, bands at 5 k-points, spin-polarised): 54 s on 16 vCPUs (Intel Xeon).", "r²SCAN+U single point with independent-particle optics (12 atoms, 7×7×7 k-mesh, 100 bands, k·p interpolation between the k-points, spin-polarised): 52 s on 16 vCPUs (Intel Xeon).", "r²SCAN+U single point with independent-particle optics (12 atoms, 7×7×7 k-mesh, 1 k-point for the optics, 31 empty bands, spin-polarised): 42 s on 16 vCPUs (Intel Xeon).", "Together these used 39 vCPU-minutes."]}}